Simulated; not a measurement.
{"material": "amorphous SiO₂/largely crystalline HfO₂ with an oxide layer of 75% La and 25% Sn", "family": "dipole layers between amorphous silica and largely crystalline hafnia", "design": {"dopant": "Sn", "codopant": "La", "share": 75}, "added_cations_1e14_per_cm2": {"La": 5.44, "Sn": 1.81}, "method": "Learned potentials made this structure. NEP89 quenched the two films, and PET-MAD relaxed them, and then, with every mass set to 25 u, melted the middle of the stack at 5000 K, held it at 3200 K for 4.5 ps, cooled it to 1400 K in 9 ps and then to 100 K, and relaxed it. r²SCAN at 500 eV (PAW, Γ point, dipole correction) then relaxed it for up to 12 steps, towards 0.12 eV/Å. Atoms tagged 0 stayed where the potentials put them, and those tagged 2 moved as one body. The undoped stacks' and crystalline oxides' values were calculated beforehand in the DFT code, with the same PAW files. A threshold shift is the vacuum step of a blank, which is the same stack with a layer of HfO₂, less this stack's.", "check_against_measurements": "This method missed its check: for six elements, differences between mean shifts were 0.32 V off, where 0.25 was allowed and predicting no change gives 0.44. That supports a large change's direction, and not its size. The other quantities are unchecked. No measured shift was compared for Sn.", "limits": "There is no silicon channel, gate metal or fixed charge, and the layer was put at the interface by hand. The potentials have no explicit long-range electrostatics. PET-MAD's energies favour large dipoles more than r²SCAN's do, so it probably exaggerates differences between layers. The slab's free faces can set its gap. The melt's height is fixed by an assumed volume for each oxide, which the added thickness mostly repeats.", "note": "This is one small glass. Its step scatters from glass to glass by 0.6 to 1.2 V, depending on the layer, so only the mean of many is a prediction. A state's shares are as the DFT code divides it among the atoms, and another division would give other shares.", "zero_of_the_shifts": "The blank only adds HfO₂ to HfO₂, which should shift nothing, yet its vacuum step lies 0.26 ± 0.05 V from that of the stack with no layer, for an unknown cause. So the zero of these shifts is unsure by about that much, and those from the blank were mostly more negative than the measured ones.", "threshold_shift_of_all_cells_V": {"mean": -0.511, "standard_error": 0.065, "cells": 123, "mean_from_the_stack_with_no_layer": -0.237}, "r2SCAN": {"vacuum_step_hafnia_less_silica_eV": -0.794, "slab_gap_eV": 3.743, "highest_filled_state_shares": {"Si": 0.0, "O": 0.95, "Hf": 0.05, "La": 0.0, "Sn": 0.0}, "lowest_empty_state_shares": {"Si": 0.03, "O": 0.59, "Hf": 0.1, "La": 0.07, "Sn": 0.21}, "threshold_shift_V": -0.624, "largest_force_left_eV_per_angstrom": 0.044, "dopants": {"La": {"effective_coordination_number": 5.46, "oxygen_bond_angstrom": 2.431, "share_of_its_oxygens_on_Si": 0.68, "share_of_its_oxygens_on_Hf": 0.29}, "Sn": {"effective_coordination_number": 4.82, "oxygen_bond_angstrom": 2.027, "share_of_its_oxygens_on_Si": 0.38, "share_of_its_oxygens_on_Hf": 0.25}}, "Si_O_Si_bridges": 38, "oxygens_on_one_Si": 19, "O_O_bonds": 0}, "structure_from_the_learned_potentials": {"cell_angstrom": [10.5, 10.5, 30.0], "elements": "Si O O Si Si Si Si O O Si Si O Si O O O O O O Si O O Si O O O O Si O Si O Si O O O O O O Si O O O Si O Si O Si Si O Si O Si Si O O Si O O O O O O O Si O Si O O O O O O O O O Hf Hf Hf O O O Hf O Hf O Hf O Hf Hf Hf O O O Hf O O Hf Hf O O Hf Hf O O O Hf O O Hf O O Hf O O O O O Hf Hf O O Hf O O Hf O O Hf Hf O O O O O O O O O O O Hf O O O La O O O La O Sn La O O O O O O La O La O Sn O La", "tags": "000110000011010101110110011001011111011101001111100011011110010010101010121212222212222122112112112121211122111211212122112212222111211211211122111111111111111111111", "positions_angstrom": [[0.76, 0.581, 6.159], [4.452, 4.374, 8.325], [8.65, 3.185, 7.048], [1.761, 2.112, 14.301], [9.699, 4.927, 10.787], [4.683, 7.5, 6.859], [5.706, 1.906, 6.252], [0.191, 9.733, 6.866], [2.17, 0.05, 5.507], [8.631, 1.666, 6.459], [7.358, 6.76, 11.102], [4.64, 7.248, 10.844], [9.533, 9.768, 8.009], [8.787, 2.792, 15.81], [4.379, 6.017, 6.246], [0.686, 5.488, 11.182], [1.183, 1.844, 7.085], [1.499, 0.406, 11.141], [9.97, 10.212, 14.519], [9.718, 0.79, 13.358], [5.341, 3.475, 5.987], [5.754, 10.414, 9.734], [6.187, 5.507, 15.48], [3.704, 10.429, 7.762], [3.813, 7.754, 8.215], [3.038, 2.657, 13.376], [2.258, 6.958, 12.7], [9.352, 4.511, 7.652], [2.787, 3.875, 6.348], [1.198, 4.739, 16.144], [4.206, 8.718, 5.868], [8.667, 4.161, 16.629], [10.236, 9.868, 9.454], [5.423, 4.419, 14.524], [8.22, 1.365, 13.418], [5.737, 2.308, 12.41], [7.197, 1.58, 5.709], [7.014, 6.964, 9.502], [3.509, 3.642, 9.467], [6.614, 5.587, 11.944], [8.646, 0.603, 7.702], [0.418, 1.902, 13.424], [1.56, 3.396, 7.296], [2.054, 3.38, 8.841], [3.609, 7.872, 9.816], [1.577, 5.998, 15.279], [1.366, 6.95, 11.365], [3.088, 0.354, 10.909], [2.154, 7.162, 9.976], [7.62, 7.162, 8.007], [9.89, 1.242, 5.466], [4.726, 0.668, 8.792], [4.436, 1.795, 13.198], [3.949, 0.495, 12.267], [8.622, 8.436, 8.004], [0.251, 9.854, 10.961], [8.912, 6.33, 10.954], [3.689, 1.571, 9.811], [2.226, 0.794, 15.092], [9.582, 4.357, 9.248], [0.354, 4.46, 7.017], [0.482, 8.365, 11.563], [4.675, 0.869, 5.532], [4.265, 4.461, 6.701], [9.632, 10.237, 18.818], [3.661, 10.243, 6.137], [3.719, 4.136, 10.912], [8.454, 5.859, 7.423], [7.924, 4.13, 18.079], [5.608, 1.663, 7.869], [9.174, 3.802, 11.78], [6.298, 7.531, 7.12], [2.106, 4.609, 17.512], [6.558, 1.563, 24.532], [4.849, 1.507, 14.747], [5.12, 1.562, 23.006], [5.745, 1.428, 18.854], [10.375, 5.057, 23.002], [6.232, 10.311, 22.719], [9.002, 5.056, 24.47], [3.706, 6.817, 22.526], [10.37, 1.561, 23.003], [7.627, 1.808, 19.882], [5.117, 8.563, 23.012], [3.704, 10.315, 22.523], [7.705, 10.31, 24.104], [8.964, 3.302, 22.518], [3.585, 6.704, 20.437], [7.708, 6.809, 24.104], [7.708, 3.306, 24.102], [1.042, 8.906, 16.868], [4.762, 8.399, 20.871], [3.746, 8.567, 24.484], [0.897, 5.185, 19.135], [7.623, 4.991, 20.505], [8.958, 6.812, 22.519], [6.096, 8.332, 19.43], [8.465, 10.38, 20.438], [1.306, 8.562, 24.531], [10.158, 5.154, 20.865], [2.455, 6.812, 24.108], [8.843, 3.376, 20.348], [6.241, 3.31, 22.71], [9.957, 1.457, 20.875], [1.91, 10.131, 19.039], [3.799, 3.303, 20.481], [0.991, 3.309, 22.711], [6.563, 5.058, 24.532], [0.78, 1.372, 19.264], [4.137, 9.471, 16.391], [2.454, 4.935, 20.371], [2.457, 3.309, 24.105], [6.502, 1.336, 16.913], [7.574, 8.518, 20.786], [0.984, 6.811, 22.718], [6.683, 10.15, 19.024], [0.982, 10.312, 22.717], [8.793, 6.806, 20.404], [2.453, 10.313, 24.108], [8.998, 8.561, 24.474], [7.389, 6.912, 18.839], [2.459, 10.474, 16.981], [3.748, 1.562, 24.48], [3.713, 3.308, 22.522], [6.236, 5.19, 18.954], [6.233, 6.812, 22.72], [1.311, 5.059, 24.531], [10.369, 8.562, 23.004], [5.124, 5.059, 23.007], [0.805, 1.298, 17.287], [7.438, 9.321, 15.976], [10.124, 8.555, 20.773], [8.954, 10.312, 22.517], [4.974, 5.108, 20.829], [4.997, 1.668, 20.774], [6.558, 8.561, 24.534], [2.276, 2.266, 20.019], [6.154, 9.731, 13.769], [1.306, 1.565, 24.532], [3.93, 1.299, 17.764], [0.62, 8.576, 18.867], [5.082, 3.443, 18.776], [3.752, 5.06, 24.476], [8.998, 1.556, 24.477], [0.795, 8.002, 14.545], [10.171, 4.818, 16.73], [3.34, 9.46, 10.188], [10.399, 3.334, 19.073], [6.847, 0.053, 11.698], [6.023, 6.92, 14.721], [7.463, 8.218, 14.193], [7.623, 3.62, 13.347], [7.323, 8.16, 11.995], [7.786, 5.114, 15.569], [4.84, 6.768, 18.872], [9.596, 0.038, 11.874], [1.617, 3.358, 15.349], [10.064, 6.737, 18.792], [4.321, 5.694, 12.51], [1.993, 7.198, 19.349], [4.131, 3.264, 16.47], [9.205, 7.396, 14.264], [5.712, 10.396, 15.678], [5.564, 5.216, 16.928], [9.039, 0.6, 16.562]]}, "structure_after_r2SCAN": {"cell_angstrom": [10.5, 10.5, 30.0], "elements": "Si O O Si Si Si Si O O Si Si O Si O O O O O O Si O O Si O O O O Si O Si O Si O O O O O O Si O O O Si O Si O Si Si O Si O Si Si O O Si O O O O O O O Si O Si O O O O O O O O O Hf Hf Hf O O O Hf O Hf O Hf O Hf Hf Hf O O O Hf O O Hf Hf O O Hf Hf O O O Hf O O Hf O O Hf O O O O O Hf Hf O O Hf O O Hf O O Hf Hf O O O O O O O O O O O Hf O O O La O O O La O Sn La O O O O O O La O La O Sn O La", "tags": "000110000011010101110110011001011111011101001111100011011110010010101010121212222212222122112112112121211122111211212122112212222111211211211122111111111111111111111", "positions_angstrom": [[0.76, 0.581, 6.159], [4.452, 4.374, 8.325], [8.65, 3.185, 7.048], [1.611, 2.072, 14.234], [9.673, 4.917, 10.79], [4.683, 7.5, 6.859], [5.706, 1.906, 6.252], [0.191, 9.733, 6.866], [2.17, 0.05, 5.507], [8.631, 1.666, 6.459], [7.329, 6.738, 11.093], [4.605, 7.32, 10.844], [9.533, 9.768, 8.009], [8.56, 2.739, 15.718], [4.379, 6.017, 6.246], [0.656, 5.486, 11.178], [1.183, 1.844, 7.085], [1.444, 0.42, 11.141], [9.787, 10.164, 14.462], [9.574, 0.747, 13.298], [5.341, 3.475, 5.987], [5.732, 10.368, 9.704], [5.97, 5.443, 15.412], [3.704, 10.429, 7.762], [3.813, 7.754, 8.215], [2.896, 2.594, 13.316], [2.195, 6.985, 12.683], [9.352, 4.511, 7.652], [2.787, 3.875, 6.348], [0.989, 4.684, 16.078], [4.206, 8.718, 5.868], [8.447, 4.107, 16.543], [10.256, 9.876, 9.426], [5.213, 4.36, 14.456], [8.077, 1.318, 13.336], [5.616, 2.282, 12.389], [7.197, 1.58, 5.709], [6.999, 6.956, 9.493], [3.506, 3.643, 9.469], [6.572, 5.55, 11.9], [8.646, 0.603, 7.702], [0.269, 1.852, 13.365], [1.56, 3.396, 7.296], [2.054, 3.38, 8.841], [3.566, 7.893, 9.801], [1.378, 5.963, 15.251], [1.32, 6.954, 11.337], [3.027, 0.357, 10.876], [2.124, 7.15, 9.955], [7.62, 7.162, 8.007], [9.89, 1.242, 5.466], [4.726, 0.668, 8.792], [4.315, 1.763, 13.168], [3.876, 0.442, 12.244], [8.622, 8.436, 8.004], [0.209, 9.86, 10.946], [8.886, 6.323, 10.953], [3.684, 1.569, 9.805], [2.067, 0.768, 15.053], [9.582, 4.357, 9.248], [0.354, 4.46, 7.017], [0.429, 8.364, 11.525], [4.675, 0.869, 5.532], [4.265, 4.461, 6.701], [9.411, 10.169, 18.729], [3.661, 10.243, 6.137], [3.705, 4.144, 10.911], [8.454, 5.859, 7.423], [7.7, 4.066, 17.985], [5.608, 1.663, 7.869], [9.127, 3.8, 11.779], [6.298, 7.531, 7.12], [1.88, 4.543, 17.451], [6.317, 1.496, 24.456], [4.702, 1.449, 14.713], [4.879, 1.495, 22.93], [5.544, 1.37, 18.797], [10.135, 4.99, 22.926], [5.992, 10.244, 22.643], [8.762, 4.989, 24.394], [3.466, 6.75, 22.45], [10.129, 1.494, 22.927], [7.42, 1.751, 19.803], [4.877, 8.496, 22.935], [3.464, 10.248, 22.447], [7.465, 10.243, 24.028], [8.724, 3.235, 22.442], [3.371, 6.643, 20.364], [7.467, 6.743, 24.028], [7.468, 3.24, 24.026], [0.852, 8.847, 16.79], [4.546, 8.328, 20.798], [3.506, 8.5, 24.408], [0.688, 5.127, 19.08], [7.407, 4.922, 20.419], [8.718, 6.745, 22.443], [5.874, 8.271, 19.353], [8.248, 10.306, 20.358], [1.065, 8.495, 24.455], [9.936, 5.097, 20.792], [2.215, 6.745, 24.032], [8.626, 3.313, 20.276], [6.0, 3.243, 22.634], [9.738, 1.385, 20.8], [1.694, 10.068, 18.971], [3.59, 3.247, 20.409], [0.751, 3.242, 22.635], [6.323, 4.991, 24.455], [0.569, 1.316, 19.194], [3.94, 9.393, 16.345], [2.244, 4.873, 20.296], [2.216, 3.243, 24.029], [6.324, 1.249, 16.869], [7.351, 8.446, 20.707], [0.744, 6.745, 22.642], [6.461, 10.094, 18.99], [0.742, 10.246, 22.641], [8.57, 6.744, 20.318], [2.212, 10.246, 24.032], [8.758, 8.495, 24.398], [7.168, 6.847, 18.765], [2.262, 10.412, 16.928], [3.508, 1.495, 24.404], [3.473, 3.241, 22.446], [6.016, 5.132, 18.874], [5.992, 6.746, 22.644], [1.071, 4.992, 24.455], [10.129, 8.496, 22.928], [4.884, 4.992, 22.931], [0.615, 1.26, 17.222], [7.236, 9.224, 15.971], [9.892, 8.503, 20.689], [8.714, 10.246, 22.441], [4.758, 5.045, 20.753], [4.776, 1.609, 20.704], [6.318, 8.494, 24.458], [2.075, 2.22, 19.904], [5.976, 9.642, 13.759], [1.065, 1.498, 24.456], [3.736, 1.228, 17.692], [0.401, 8.513, 18.781], [4.87, 3.378, 18.698], [3.511, 4.994, 24.4], [8.758, 1.49, 24.4], [0.619, 7.946, 14.495], [9.954, 4.749, 16.633], [3.257, 9.476, 10.134], [10.178, 3.279, 19.004], [6.72, -0.015, 11.713], [5.819, 6.857, 14.646], [7.297, 8.148, 14.195], [7.494, 3.59, 13.277], [7.257, 8.116, 12.006], [7.57, 5.072, 15.495], [4.614, 6.704, 18.797], [9.507, 0.005, 11.818], [1.434, 3.331, 15.257], [9.847, 6.675, 18.708], [4.268, 5.753, 12.493], [1.764, 7.148, 19.312], [3.911, 3.196, 16.411], [9.024, 7.317, 14.256], [5.517, 10.32, 15.647], [5.341, 5.173, 16.857], [8.827, 0.55, 16.488]]}, "run_times": ["melt and quench of 2 cells with the learned potential PET-MAD, 64 runs (165 atoms): 2,073 to 5,273 s each on 4 vCPUs (AMD EPYC, Intel Xeon).", "r²SCAN relaxation, 128 runs (165 atoms): 131 to 2,076 s each on 16 vCPUs (AMD EPYC, Intel Xeon).", "HSE06 single point, 4 runs (165 atoms): 405 to 463 s each on 16 vCPUs (AMD EPYC)."]}